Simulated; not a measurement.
{"formula": "Ga4SnSb2Se", "space_group": "I-42m", "property": "shifts of the vibrations at Γ with pressure", "method": {"name": "harmonic modes at Γ, from force constants by displacements in r²SCAN+rVV10, in cells with 1% less and more volume, with the shape and atoms relaxed", "program": "The DFT code, with our own scripts for the modes and their slopes", "known_error": "In our tests on 14 insulators without moments, half of 62 measured slopes, all under 10 cm⁻¹ per GPa, were met within 0.4, and nine in ten within 1.1."}, "notes": ["A Grüneisen parameter is −d ln ν/d ln V, and a slope is that times the frequency over the bulk modulus, both at zero pressure and 0 K.", "In our tests, two codes' Grüneisen parameters differed by up to 0.15 for lines above 170 cm⁻¹, and mostly by up to 0.4 for those from 90 to 150, and none under 90 was compared. For a line near 90 cm⁻¹ that pressure softens fast, they were −5.9 and −4.4.", "Polar modes are taken at their transverse frequencies.", "The values leave out spin–orbit coupling.", "The remaining notes are on the crystal's structure and ground state.", "The ground state's two gaps alone don't show whether spin–orbit coupling has inverted the bands.", "With spin–orbit coupling a gap in r²SCAN+rVV10 is usually too narrow, unless the bands are inverted, so it needn't be nearer the real one than the gap without."], "caution": "The crystal's structure or ground state is in some doubt; see the notes after the results.", "values": {"highest_mode_slope_cm-1_per_GPa": 4.4, "highest_mode_gruneisen_parameter": 1.0, "least_gruneisen_parameter_of_modes_from_50_cm-1": -1.6, "modes": [{"frequency_cm-1": 55, "symmetry": "E", "allowed_in": "Raman and infrared", "gruneisen_parameter": -1.6, "slope_cm-1_per_GPa": -1.7, "kinetic_energy_and_motion": "Ga 46%, Sb 27%, Sn 20%"}, {"frequency_cm-1": 75, "symmetry": "E", "allowed_in": "Raman and infrared", "gruneisen_parameter": 0.1, "slope_cm-1_per_GPa": 0.1, "kinetic_energy_and_motion": "Ga 54%, Sb 30%"}, {"frequency_cm-1": 78, "symmetry": "B1", "allowed_in": "Raman", "gruneisen_parameter": -0.2, "slope_cm-1_per_GPa": -0.3, "kinetic_energy_and_motion": "Sb 62%, Ga 38%"}, {"frequency_cm-1": 85, "symmetry": "B2", "allowed_in": "Raman and infrared", "gruneisen_parameter": -0.1, "slope_cm-1_per_GPa": -0.1, "kinetic_energy_and_motion": "Ga 46%, Sn 40%"}, {"frequency_cm-1": 144, "symmetry": "E", "allowed_in": "Raman and infrared", "gruneisen_parameter": 1.6, "slope_cm-1_per_GPa": 4.3, "kinetic_energy_and_motion": "Se 45%, Sb 36%, Sn 19%"}, {"frequency_cm-1": 156, "symmetry": "B2", "allowed_in": "Raman and infrared", "gruneisen_parameter": 1.9, "slope_cm-1_per_GPa": 5.7, "kinetic_energy_and_motion": "Se 68%, Sb 25%; stretches Ga–Se"}, {"frequency_cm-1": 169, "symmetry": "A1", "allowed_in": "Raman", "gruneisen_parameter": 1.5, "slope_cm-1_per_GPa": 4.6, "kinetic_energy_and_motion": "Ga 100%"}, {"frequency_cm-1": 184, "symmetry": "B2", "allowed_in": "Raman and infrared", "gruneisen_parameter": 1.9, "slope_cm-1_per_GPa": 6.5, "kinetic_energy_and_motion": "Ga 48%, Sb 29%; stretches Ga–Se and Ga–Sb"}, {"frequency_cm-1": 187, "symmetry": "A2", "allowed_in": "neither Raman nor infrared", "gruneisen_parameter": 1.11, "slope_cm-1_per_GPa": 3.9, "kinetic_energy_and_motion": "Ga 100%; stretches Ga–Sb"}, {"frequency_cm-1": 190, "symmetry": "E", "allowed_in": "Raman and infrared", "gruneisen_parameter": 2.12, "slope_cm-1_per_GPa": 7.5, "kinetic_energy_and_motion": "Ga 41%, Se 31%, Sb 25%; stretches Ga–Se"}, {"frequency_cm-1": 211, "symmetry": "A1", "allowed_in": "Raman", "gruneisen_parameter": 0.97, "slope_cm-1_per_GPa": 3.8, "kinetic_energy_and_motion": "Ga 100%"}, {"frequency_cm-1": 213, "symmetry": "B1", "allowed_in": "Raman", "gruneisen_parameter": 1.62, "slope_cm-1_per_GPa": 6.5, "kinetic_energy_and_motion": "Ga 62%, Sb 38%; stretches Ga–Sb"}, {"frequency_cm-1": 219, "symmetry": "E", "allowed_in": "Raman and infrared", "gruneisen_parameter": 1.42, "slope_cm-1_per_GPa": 5.8, "kinetic_energy_and_motion": "Ga 59%, Sb 34%; stretches Ga–Sb"}, {"frequency_cm-1": 232, "symmetry": "E", "allowed_in": "Raman and infrared", "gruneisen_parameter": 1.12, "slope_cm-1_per_GPa": 4.9, "kinetic_energy_and_motion": "Ga 61%, Sn 23%; stretches Ga–Sb"}, {"frequency_cm-1": 236, "symmetry": "B2", "allowed_in": "Raman and infrared", "gruneisen_parameter": 1.0, "slope_cm-1_per_GPa": 4.4, "kinetic_energy_and_motion": "Ga 65%, Sn 24%"}], "bulk_modulus_GPa": 53, "percent_change_of_axes_for_1_percent_of_volume": {"a": 0.33, "c": 0.34}}, "structure": {"cell": {"a": 6.032, "c": 12.081}, "sites": [["Ga", "8i", 0.2473, 0.2473, 0.3778], ["Sn", "2a", 0, 0, 0], ["Sb", "4d", 0, 0.5, 0.25], ["Se", "2b", 0, 0, 0.5]], "relaxed_in": "r²SCAN+rVV10", "starting_structure": "a calculated one from the Alexandria database"}, "ground_state": {"method": "r²SCAN+rVV10", "program": "dft", "energy_above_hull_meV_per_atom": 47, "magnetic_order": "none"}, "notes_on_the_results": {"notes": ["A separate calculation of its harmonic spectrum, by frozen waves, found no imaginary mode at its own wavevectors.", "The remaining notes are on the crystal's structure and ground state.", "In r²SCAN+rVV10, a gap as narrow as this crystal's is often half the real one, or less."]}, "run_times": {"this_property": ["r²SCAN+rVV10 relaxation in a fixed cell, 5 runs (8 atoms, 200 k-points): from 8 s (1 step) to 12 s (3 steps) on 16 vCPUs (AMD EPYC), summing to 51 s.", "r²SCAN+rVV10 finite-difference Γ-point phonons with their ground state, 4 runs (8 atoms): from 42 s (200 k-points) to 6.8 min (800 k-points) on 16 vCPUs, summing to 16 min.", "Together these used 4.4 vCPU-hours."]}}